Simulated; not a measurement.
{"formula": "SrCoGa", "space_group": "C2/m", "property": "magnetic ground state among collinear orders", "method": {"name": "r²SCAN", "program": "dft", "known_error": "On metals of V to Ni other than oxides and halides in our tests, it told rightly whether a magnet has a net moment or is an antiferromagnet in 82 of 96, made strong magnets' net moments 14% too large on average, and gave moments to 13 of 22 that have no magnetic order. Its competing phases and elements may have used any of our builds. Put on one zero, their energies agreed within 0.13 meV per atom in nine of ten, but about one magnetic run in fifty ended in another state."}, "notes": ["The moments are spins alone, and a site's is that within a sphere whose radius is about 0.4 of its atom's shortest bond.", "A label such as Sr2 counts that element's sites, in the structure's order.", "Moments that are too large can reverse the polarisation's sign, as they do in iron.", "r²SCAN puts the magnetic metals Cr, Fe and Co too low in energy beside many of their compounds, so one that has been made can seem unstable, most of all where that element is among its competing phases.", "In our tests r²SCAN made most magnetic metals' net moments too large, a few by over half. A weak moment can be several times too large, and even a large one may not be real."], "caution": "Some of these results are doubtful; see the notes after them.", "structure": {"cell": {"a": 14.726, "b": 4.064, "c": 11.478, "beta": 124.79}, "sites": [["Sr", "4i", 0.1045, 0, 0.4429], ["Sr", "4i", 0.1116, 0, 0.958], ["Co", "4i", 0.2074, 0, 0.75], ["Co", "4i", 0.217, 0, 0.2696], ["Ga", "4i", 0.384, 0, 0.2735], ["Ga", "4i", 0.3919, 0, 0.8005]], "relaxed_in": "r²SCAN", "starting_structure": "a calculated one from the Alexandria database"}, "values": {"magnetic_order": "ferromagnetic", "kind_of_order_is_decided_in_this_method": false, "net_moment_μB_per_formula_unit": 1.3, "magnetisation_T": 0.22, "site_moments_μB": {"Sr2": -0.04, "Co1": 1.56, "Co2": 1.55, "Ga2": -0.04}, "spin_polarisation_at_fermi_level_percent": -15, "list_of_orders_from_another_structure_or_filling": [{"order": "parallel spins", "energy_meV_per_magnetic_atom": 0}, {"order": "spins opposed in none of the Co–Co pairs at 2.38 Å, all at 5.32 Å and none at 5.63 Å", "energy_meV_per_magnetic_atom": 3.3}, {"order": "spins opposed in none of the Co–Co pairs at 2.38 Å, half at 5.32 Å and half at 5.63 Å", "energy_meV_per_magnetic_atom": 3.5}, {"order": "spins opposed in none of the Co–Co pairs at 2.38 Å, none at 5.32 Å and all at 5.63 Å", "energy_meV_per_magnetic_atom": 22}, {"order": "spins opposed in all of the Co–Co pairs at 2.38 Å, all at 5.32 Å and all at 5.63 Å", "energy_meV_per_magnetic_atom": 161}]}, "ground_state": {"method": "r²SCAN", "program": "dft", "energy_above_hull_meV_per_atom": 157}, "notes_on_the_results": {"notes": ["By their coarse meshes of k-points, the list's energies can be several meV off.", "The runs in the list of orders had another structure, spin state or filling of the orbitals than the ground state, so their energies don't measure the coupling of its spins.", "The polarisation is averaged over about 0.1 eV, and is negative since it favours the minority spin.", "The crystal's relaxation began in space group C2/m with 6 atoms in the primitive cell, and didn't keep that symmetry.", "The magnetic order is undecided, since an order that lay near or below parallel spins in rougher runs has no final run on this structure. The values are for the lowest that has one.", "This is the lowest state found from 14 collinear starts. The list's distances and energies, per Co, are from rougher runs with fewer k-points, on the structure to which parallel spins first relaxed. With the two compared states relaxed and with the full k-points, the best other state of short period lies 27 meV per Co higher. An order that turns over less often, as with two layers up and two down, or unevenly, as with one spin in four, lies closer to parallel spins, at +14.4 meV per Co with the full k-points, but isn't counted as the best other state. The list leaves out further states, from +23 up.", "Parallel spins gain 24 meV per Co by a distortion that changes the crystal's symmetry, to which an opposed order led.", "Another order, which lay 3.3 meV per Co above parallel spins in the rougher runs, has no final run on this state's structure. So their lead may be smaller."]}}